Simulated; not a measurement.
{"material": "amorphous Si₆₈Al₃₂ oxide", "family": "silicate glasses and oxynitrides", "design": {"base": "Si", "second": "Al", "second_percent": 32, "third": null, "third_percent": 0, "fourth": null, "fourth_percent": 0, "nitrogen": 0}, "nominal_atomic_percent": {"Al": 11.27, "O": 64.79, "Si": 23.94}, "method": "One cell of this glass, which learned potentials quenched from the melt and DFT then relaxed. One cell's values scatter about the glass's. Springs kept the hot anions from pairing. So fast a quench leaves more disorder than a real glass has, and the composition may really crystallise or unmix. VASP then calculated the cells in r²SCAN+rVV10 at one k-point, without spin. A cell counts as relaxed if no force is over 0.15 eV/Å. A learned potential proposes how the ions follow a strain or a field, and directions in which it slides are pinned. That can leave one cell's modulus a fifth too high. The moduli are Voigt's averages, an upper bound. Neighbours are counted within 1.32 times the cation's usual distance to its three nearest anions, and their means are over the cations. The mean bond length averages each kind of bond's median. The formation energy is from the elements' crystals and molecules, whose runs had their own cutoff and k-meshes, with no correction. The electrons' responses are plain r²SCAN's. The spectrum is of independent electrons on a finer mesh, with the empty bands raised by HSE06's shift. Tauc's line is fitted where α is 30,000 to 200,000 per cm, and no gap is given where it ends well below the cells' lowest transitions. The index is at 633 nm, from ε∞ in a finite field, with that spectrum's dispersion.", "check_against_measurements": {"summary": "Against measurements on dense films and bulk glasses of oxides and oxynitrides, this method's mean error, and its root-mean-square error in a change, were: density 1% low and 5% (45 cases); Young's modulus 18% low and 21% (29 cases); index 1% high and 3% (34 cases); dielectric constant κ 3% low and 37% (76 cases); Tauc gap 13% low and 23% (31 cases, and 1 with no value). Over amorphous materials of all sorts, they were 1% high and 2% for 50 bond lengths, and 1% high and 13% for 53 coordination numbers. No formation energy or thermal conductivity was compared.", "properties": {"density": {"bar": "met", "least_change_taken_as_resolved": "12%"}, "Young's modulus": {"bar": "missed, with an error in a change of 21% (23% among films), against a bar of 11% and 64% for predicting no change", "least_change_taken_as_resolved": "26%"}, "refractive index": {"bar": "missed, with an error in a change of 4.1% among films, against a bar of 3.5% and 19% for predicting no change", "least_change_taken_as_resolved": "7%"}, "dielectric constant κ": {"bar": "missed, with an error in a change of 37% (45% among films), against a bar of 15% and 90% for predicting no change", "least_change_taken_as_resolved": "57%"}, "Tauc gap": {"bar": "missed, with an error in a change of 23%, against a bar of 9% and 39% for predicting no change", "least_change_taken_as_resolved": "26%"}, "mean bond length": {"bar": "missed, with an error in a change of 2.7% among films, against a bar of 2% and 22% for predicting no change", "least_change_taken_as_resolved": "4%"}, "mean coordination number": {"bar": "missed, with an error in a change of 13% (15% among films), against a bar of 10% and 69% for predicting no change", "least_change_taken_as_resolved": "17%"}}}, "atoms_in_the_cell": {"Al": 12, "O": 66, "Si": 24}, "density_g_per_cm3": 2.215, "youngs_modulus_gpa": 76.138, "mean_coordination": 4.028, "mean_bond_length_angstrom": 1.664, "formation_energy_ev_per_atom": -2.991, "static_dielectric_constant": 4.227, "refractive_index": 1.474, "tauc_gap_ev": 6.431, "bulk_modulus_gpa": 45.573, "shear_modulus_gpa": 31.165, "electronic_dielectric_constant": 2.149, "hse06_gap_between_levels_at_gamma_ev": 5.635, "failures": [], "structure_from_the_learned_potential": {"cubic_cell_side_angstrom": 11.546, "positions_angstrom": {"Al": [[3.101, 6.238, 2.654], [6.592, 2.336, 2.607], [10.287, 4.712, 1.564], [8.779, 1.753, 4.849], [5.789, 5.51, 2.307], [8.766, 9.532, 2.992], [2.653, 3.952, 4.686], [7.136, 2.661, 10.845], [4.885, 11.016, 6.474], [2.243, 9.112, 5.544], [1.24, 3.871, 2.007], [9.13, 8.348, 6.414]], "O": [[3.493, 7.897, 11.412], [8.653, 2.145, 10.167], [10.332, 9.961, 2.445], [7.176, 4.377, 10.702], [2.536, 9.923, 1.367], [9.987, 0.821, 1.484], [4.902, 0.59, 7.792], [8.73, 0.193, 5.509], [2.215, 9.82, 3.989], [3.303, 7.064, 7.816], [10.151, 9.024, 10.261], [7.074, 6.301, 3.217], [11.249, 3.732, 2.979], [7.75, 7.902, 7.309], [8.037, 4.964, 6.947], [7.572, 10.735, 3.395], [10.456, 4.773, 7.784], [3.406, 5.178, 5.841], [8.712, 9.201, 4.931], [0.333, 5.019, 0.824], [0.909, 9.439, 6.581], [3.82, 9.405, 6.605], [5.91, 4.671, 5.51], [1.028, 3.897, 5.22], [8.158, 8.379, 1.909], [0.809, 0.046, 2.477], [3.491, 2.568, 4.342], [2.307, 4.729, 3.086], [5.474, 8.407, 8.483], [9.97, 4.625, 5.131], [9.39, 6.08, 1.866], [5.679, 1.301, 3.582], [5.812, 1.964, 9.972], [3.929, 0.159, 5.255], [6.423, 10.392, 5.929], [7.358, 6.928, 9.762], [9.525, 3.348, 0.942], [8.444, 2.166, 3.134], [9.574, 11.42, 9.315], [4.523, 6.108, 3.723], [6.855, 6.329, 0.8], [4.229, 5.872, 1.319], [2.51, 5.5, 10.865], [1.0, 8.484, 11.282], [7.408, 0.863, 8.184], [7.734, 9.486, 9.313], [0.605, 10.153, 9.141], [5.917, 3.838, 2.276], [6.094, 3.087, 7.619], [9.98, 6.878, 6.291], [10.017, 9.537, 7.651], [1.406, 5.363, 7.536], [9.678, 1.974, 7.726], [7.673, 2.804, 5.537], [7.38, 1.89, 0.972], [5.08, 5.979, 10.406], [0.586, 2.776, 7.527], [11.491, 10.822, 0.122], [0.588, 4.148, 9.76], [1.848, 3.185, 0.527], [10.625, 2.165, 5.292], [3.32, 0.443, 2.772], [2.106, 7.32, 5.52], [11.542, 0.234, 7.06], [2.057, 7.416, 2.009], [5.186, 7.197, 6.08]], "Si": [[2.235, 10.807, 2.719], [1.344, 4.424, 11.147], [7.063, 8.124, 8.711], [8.939, 2.004, 1.542], [8.792, 1.244, 8.888], [0.082, 9.627, 10.615], [11.037, 1.738, 6.945], [9.273, 9.859, 9.196], [4.144, 1.123, 4.01], [9.557, 5.366, 6.559], [2.253, 8.457, 0.783], [6.672, 5.854, 10.756], [11.035, 11.142, 1.65], [7.978, 6.821, 1.997], [0.379, 4.273, 8.156], [7.698, 10.605, 4.999], [5.96, 1.614, 8.411], [3.83, 6.32, 11.322], [2.405, 6.289, 6.71], [4.483, 8.056, 7.281], [4.899, 5.848, 5.284], [0.063, 10.253, 7.609], [11.136, 3.664, 4.639], [6.943, 3.838, 6.47]]}}, "structure_relaxed_by_dft": {"cubic_cell_side_angstrom": 11.547, "positions_angstrom": {"Al": [[3.094, 6.24, 2.659], [6.603, 2.338, 2.607], [10.293, 4.708, 1.574], [8.782, 1.748, 4.85], [5.776, 5.509, 2.31], [8.774, 9.524, 3.01], [2.65, 3.965, 4.69], [7.137, 2.666, 10.852], [4.87, 11.013, 6.471], [2.242, 9.113, 5.538], [1.243, 3.863, 2.01], [9.146, 8.355, 6.413]], "O": [[3.509, 7.905, 11.417], [8.647, 2.14, 10.169], [10.334, 9.956, 2.448], [7.188, 4.38, 10.7], [2.521, 9.928, 1.364], [9.984, 0.811, 1.476], [4.897, 0.58, 7.797], [8.723, 0.193, 5.523], [2.217, 9.833, 3.99], [3.302, 7.073, 7.822], [10.156, 9.019, 10.256], [7.06, 6.292, 3.226], [11.248, 3.729, 2.982], [7.762, 7.917, 7.308], [8.034, 4.969, 6.948], [7.584, 10.742, 3.396], [10.452, 4.77, 7.791], [3.405, 5.181, 5.85], [8.717, 9.204, 4.93], [0.331, 5.005, 0.826], [0.912, 9.433, 6.579], [3.818, 9.411, 6.594], [5.903, 4.668, 5.515], [1.029, 3.893, 5.226], [8.146, 8.374, 1.935], [0.805, 0.053, 2.481], [3.48, 2.58, 4.318], [2.291, 4.742, 3.094], [5.48, 8.413, 8.476], [9.973, 4.63, 5.137], [9.385, 6.07, 1.885], [5.683, 1.311, 3.585], [5.812, 1.977, 9.97], [3.93, 0.185, 5.259], [6.408, 10.393, 5.917], [7.358, 6.931, 9.76], [9.534, 3.343, 0.948], [8.446, 2.156, 3.134], [9.575, 11.422, 9.311], [4.517, 6.098, 3.726], [6.856, 6.329, 0.804], [4.229, 5.873, 1.328], [2.511, 5.509, 10.872], [1.01, 8.478, 11.269], [7.404, 0.858, 8.186], [7.738, 9.491, 9.319], [0.603, 10.157, 9.138], [5.935, 3.838, 2.263], [6.099, 3.079, 7.609], [9.988, 6.881, 6.297], [10.02, 9.537, 7.648], [1.4, 5.365, 7.532], [9.673, 1.974, 7.721], [7.685, 2.813, 5.526], [7.382, 1.891, 0.972], [5.084, 5.972, 10.415], [0.586, 2.774, 7.527], [11.492, 10.814, 0.122], [0.595, 4.147, 9.762], [1.876, 3.191, 0.536], [10.62, 2.164, 5.291], [3.325, 0.445, 2.766], [2.115, 7.323, 5.516], [11.535, 0.231, 7.05], [2.057, 7.415, 2.0], [5.184, 7.199, 6.082]], "Si": [[2.233, 10.812, 2.714], [1.354, 4.421, 11.147], [7.068, 8.131, 8.71], [8.945, 1.998, 1.539], [8.793, 1.243, 8.883], [0.09, 9.622, 10.61], [11.037, 1.739, 6.944], [9.28, 9.859, 9.192], [4.141, 1.135, 4.001], [9.558, 5.369, 6.566], [2.257, 8.46, 0.776], [6.677, 5.857, 10.761], [11.038, 11.137, 1.65], [7.972, 6.814, 2.011], [0.379, 4.272, 8.16], [7.695, 10.607, 5.002], [5.957, 1.612, 8.41], [3.832, 6.324, 11.329], [2.402, 6.293, 6.714], [4.48, 8.064, 7.28], [4.898, 5.847, 5.288], [0.068, 10.255, 7.604], [11.136, 3.666, 4.643], [6.948, 3.839, 6.462]]}}, "run_times": ["melt and quench on the learned potential PET-MAD-S 1.6 (with VASP's single points, to correct its pressure), 5 runs (97 to 102 atoms): 2,657 to 4,687 s each on 4 vCPUs (AMD EPYC, Intel Xeon).", "r²SCAN+rVV10 relaxation in VASP, 6 runs (97 to 102 atoms): 193 to 1,161 s each on 16 vCPUs (AMD EPYC, Intel Xeon).", "r²SCAN response to a field in VASP, 4 runs (97 to 102 atoms): 692 to 1,534 s each on 16 vCPUs (AMD EPYC, Intel Xeon).", "r²SCAN+rVV10 force constants in VASP, 4 runs (97 to 102 atoms): 444 to 617 s each on 16 vCPUs (AMD EPYC).", "r²SCAN+rVV10 elastic constants in VASP, 6 runs (97 to 102 atoms): 591 to 1,236 s each on 16 vCPUs (AMD EPYC, Intel Xeon).", "HSE06 levels in VASP, 4 runs (97 to 102 atoms): 117 to 164 s each on 16 vCPUs (AMD EPYC).", "r²SCAN optical spectrum in VASP, 4 runs (97 to 102 atoms): 377 to 730 s each on 16 vCPUs (AMD EPYC).", "r²SCAN response to a field in VASP (again, by damped steps, as the Born charges had missed their sum rule), 2 runs (97 to 102 atoms): 1,189 to 1,286 s each on 16 vCPUs (AMD EPYC, Intel Xeon).", "melt and quench on the learned potential PET-MAD-S 1.6 (102 atoms): 4,333 s on 4 vCPUs (AMD EPYC)."]}